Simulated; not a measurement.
{"formula": "Hf6C5N", "space_group": "C2/m", "property": "surface energy and work function", "of": {"face": "(1 3 1)", "termination": "Hf6C5N, with Hf6C5N at 2.31 Å beneath it as cut"}, "method": {"name": "r²SCAN on a slab", "program": "dft", "known_error": "In our r²SCAN tests, work functions were 0.2 eV too low on average and up to 0.7 (37 faces of 16 crystals), and five elements' mean surface energies within 21% of measurement; compounds' are untested."}, "notes": ["The surface stress is rough: in our test on one face of a metal, it went from 0.8 to 1.9 N/m with the mesh and the thickness.", "The cut breaks 37.4 Hf–Hf (3.26 to 3.28 Å), 15.6 Hf–C (2.31 to 2.32 Å) and 3.1 Hf–N (2.32 Å) bonds per nm², for the two new faces together.", "The slab is bare and stoichiometric. A learned potential (PET-OMat) chose its cut and starting positions, from which r²SCAN relaxed it. A reconstruction may have been missed, and no other thickness was tried.", "The values leave out spin–orbit coupling."], "values": {"surface_energy_J_per_m2": 1.8, "work_function_eV": 3.54, "tensile_surface_stress_averaged_over_directions_N_per_m": 3.2, "outer_atoms_move_out_from_slab_middle_A": {"Hf": -0.1, "C": -0.01, "N": -0.05}}, "structure": {"cell": {"a": 5.662, "b": 9.808, "c": 5.662, "beta": 109.45}, "sites": [["Hf", "4i", 0.2496, 0, 0.7515], ["Hf", "8j", 0.2494, 0.1671, 0.2495], ["C", "2a", 0, 0, 0], ["C", "4g", 0, 0.3333, 0], ["C", "4h", 0, 0.1671, 0.5], ["N", "2d", 0, 0.5, 0.5]], "relaxed_in": "r²SCAN", "starting_structure": "a calculated one from the Alexandria database", "slab": {"atoms": 60, "thickness_A": 11.6, "surface_cell": {"a": 7.31, "b": 9.24, "gamma": 71.6}}}, "ground_state": {"method": "r²SCAN", "program": "dft", "energy_above_hull_meV_per_atom": 0, "magnetic_order": "none"}, "run_times": {"this_property": ["The learned potential PET-OMat, first guess at the structure, which DFT may not use (12 atoms): 11 s on 4 vCPUs (AMD EPYC).", "The learned potential PET-OMat, screening and relaxations of candidate slabs, 3 runs (at most 112 atoms): from 20 s (1 face) to 6.5 min (17 faces) on 16 vCPUs, summing to 7.2 min.", "r²SCAN relaxation in a fixed cell, 3 runs (cell with vacuum, 5 steps): from 74 s (60 atoms, 20 k-points) to 95 s (36 atoms, 49 k-points) on 16 vCPUs (AMD EPYC), summing to 4.1 min.", "r²SCAN single point, 6 runs: from 51 s (12 atoms, 1,392 k-points) to 2.0 min (36 atoms, 100 k-points, cell with vacuum) on 16 vCPUs (AMD EPYC), summing to 9.1 min.", "Together these used 5.5 vCPU-hours.", "These runs were for 3 cuts of its faces together."]}}